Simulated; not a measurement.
{"formula": "ZnAlVO4", "space_group": "Imma", "property": "lattice thermal conductivity", "of": {"temperature_K": 300}, "method": {"name": "the phonons' Boltzmann equation with three-phonon, four-phonon and isotope scattering but none by spins, and wave-like tunnelling between branches, on forces from r²SCAN+U", "program": "The DFT code, phono3py 4.13 and FourPhonon 1.3, with our own scripts for the force constants", "known_error": "Our test against measurement left out runs that failed such a check."}, "notes": ["The crystal is taken as perfectly ordered, and any mixing of its elements on one kind of site, as in a solid solution, would usually lower the conductivity, and greatly if their masses differ widely.", "An element's sites are numbered in the order in which the structure lists them.", "Wavevectors q are in the reciprocal axes of the conventional cell.", "The remaining notes are on the crystal's structure and ground state.", "In our tests on oxides, the gap in r²SCAN with a U missed measured ones by 0.5 eV on average, and was about as often too wide as too narrow.", "r²SCAN+U can choose the wrong magnetic order, or give one to a crystal that really has none."], "caution": "Some of these results are doubtful; see the notes after them.", "values": {"conductivity_W_per_m_K": null}, "structure": {"cell": {"a": 5.744, "b": 5.838, "c": 8.394}, "sites": [["Zn", "4e", 0, 0.25, 0.6273], ["Al", "4c", 0.25, 0.25, 0.25], ["V", "4a", 0, 0, 0], ["O", "8h", 0, 0.0316, 0.2436], ["O", "8i", 0.2341, 0.25, 0.0213]], "relaxed_in": "r²SCAN+U (U = 1 eV on V)", "starting_structure": "a calculated one from the Alexandria database"}, "ground_state": {"method": "r²SCAN+U", "program": "dft", "energy_above_hull_meV_per_atom": 20, "magnetic_order": "antiferromagnetic"}, "notes_on_the_results": {"notes": ["Those differ slightly, which adds to the error of any difference between the runs, and can by itself fail a check.", "The conductivity isn't settled, since the fitted force constants miss the cubic forces by 32.1%, where the limit is 25%. That is a failure of the fit, which in a magnet or a metal can come of the electrons changing their state as the atoms move.", "The solution itself came to 14.4 W/(m K), as a mean over directions. That and the figures below may be far off, and count as no values. The force constants were fitted to the forces in 50 randomly displaced supercells, with Born charges found by perturbation theory with PBEsol+U, on the crystal as relaxed in that, with a U of 2.4 eV on V.", "By direction, the solution came to 14.7 W/(m K) along a, 14.0 along b and 14.6 along c.", "The forces are those of the antiferromagnetic state that was calculated, at 0 K. Its spins or orbitals then have less symmetry than the crystal, so the fit averages the force constants over their domains, and misses the harmonic forces by 5.0%. Heat that the spins carry is left out, and so is their scattering of phonons. That scattering would lower the lattice's part, above all where the spins are disordered. In our test at 300 K, MnF₂, MnO and MnTe, and NiO and Fe₂O₃ with a U, came out at 0.7 to 1.4 times their measured conductivities, but Cr₂O₃ at 3.4 times.", "The heat capacity is 2.98 MJ/(m³ K). In displacements as large as classical thermal motion's, the cubic forces are 16% of the harmonic ones. The strongest bonds set that figure, which says little of a loosely held atom. Over all the modes, most of which carry little heat, the phonons' widths are on average 1.6% of their frequencies. Four-phonon collisions make 3% of the scattering of those that carry the heat.", "Half of the heat is carried by phonons below 82 cm⁻¹, and nine tenths below 241, in a spectrum that reaches 735. Half is carried by free paths of over 68 nm, in modes that hold 0.66% of the heat capacity. Half is carried by phonons that are faster than 4.1 km/s, and half by those that live longer than 14 ps. These medians follow whichever modes still carry the heat, so more scattering can raise them.", "By frequency, in steps of 50 cm⁻¹ from zero, the shares of the heat are 24, 37, 20, 3, 8, 3 and 1%, with 4% above 350. By branch, counted from the lowest at each wavevector, the first 6 carry 24, 32, 25, 1, 0 and 1%, and the other 36 together 17%.", "These are the 8 modes with the largest shares of the heat on this mesh of 630 wavevectors, each with its number of equivalent wavevectors, its frequency, speed and lifetime, and their joint share: branch 2 at q = (0, 0, 1/5), ×2, 39 cm⁻¹, 4.8 km/s, 110 ps, 3.5%; branch 3 at q = (0, 1/7, 0), ×2, 67 cm⁻¹, 8.1 km/s, 36 ps, 3.2%; branch 3 at q = (1/9, 0, 1/5), ×4, 84 cm⁻¹, 7.8 km/s, 26 ps, 3.2%; branch 2 at q = (1/9, 0, 0), ×2, 31 cm⁻¹, 4.8 km/s, 140 ps, 3.2%; branch 3 at q = (1/9, 1/7, 0), ×4, 79 cm⁻¹, 7.4 km/s, 25 ps, 2.9%; branch 3 at q = (1/9, 0, 0), ×2, 52 cm⁻¹, 7.8 km/s, 48 ps, 2.9%; branch 2 at q = (1/9, 1/7, 1/5), ×8, 63 cm⁻¹, 4.6 km/s, 31 ps, 2.5%; branch 3 at q = (0, 0, 1/5), ×2, 62 cm⁻¹, 7.5 km/s, 31 ps, 2.3%. The modes nearest Γ also stand for the longer waves that the mesh misses, so their shares, and those of the lowest frequencies, depend on the mesh.", "It would be 3% higher without four-phonon scattering, 1% higher with one isotope of each element, and the same by relaxation times. Tunnelling between modes gives 4% of it, or 0.54 W/(m K), which is left out of the shares of the heat above. Our own correction for the longest sound waves, which phono3py's mesh samples poorly, gives 16% of the conductivity. In grains of 100 nm, whose walls scatter every phonon, it is 8.19 W/(m K), or 57% as much. That includes 0.54 W/(m K) of tunnelling, which was calculated again with the walls' scattering added to the modes' widths. Of the heat in those grains, tunnelling aside, half is carried below 114 cm⁻¹ and nine tenths below 279, and the lowest three branches carry 66%. With tunnelling, the conductivity within such a grain is 8.15 W/(m K) along a, 8.31 along b and 8.11 along c. Tunnelling isn't calculated again for the mean values without four-phonon scattering and with one isotope of each element, but is held at 0.54 W/(m K).", "By the fitted force constants, the lowest optical mode at Γ is 164 cm⁻¹, moving the atoms mostly along b, with 83% of its kinetic energy on Zn and 17% on O (16% on O1); and the lowest mode of the waves that double the cell, at q = (1/2, 0, 1/2), is 107 cm⁻¹, with 37% of its kinetic energy on Zn, 34% on V and 23% on O (12% on O2 and 11% on O1). A mode can be low because its atoms are heavy, so these shares needn't show which atom is held most loosely.", "A separate calculation of its harmonic spectrum, by frozen waves, found no imaginary mode at its own wavevectors."]}, "run_times": {"this_property": ["Drawing of randomly displaced supercells: 3 s on 4 vCPUs (Intel Xeon).", "r²SCAN+U single point, 50 runs (spin-polarised): from 77 s (84 atoms, 2×2×2 k-mesh) to 11 min (140 atoms, 2×2×2 k-mesh) on 16 vCPUs, summing to 3.8 h.", "r²SCAN+U single point, with its SCF unconverged, 4 runs (spin-polarised): from 11 min (84 atoms, 12 k-points) to 31 min (140 atoms, 2×2×2 k-mesh) on 16 vCPUs (AMD EPYC), summing to 80 min.", "r²SCAN+U single point, 4 runs (spin-polarised): from 25 min (112 atoms, 6 k-points) to 1.9 h (140 atoms, 6 k-points) on 32 vCPUs, summing to 4.9 h.", "PBEsol+U single point, 2 runs (28 atoms, 36 k-points, spin-polarised): 15 to 17 s each on 4 vCPUs (AMD EPYC).", "PBEsol+U search for the lowest filling of the orbitals (28 atoms, 8 k-points, spin-polarised, light settings): 83 s on 4 vCPUs (AMD EPYC).", "PBEsol+U relaxation, 2 runs (28 atoms, spin-polarised): 17 s (36 k-points, 7 steps) and 19 s (150 k-points, 2 steps) on 16 vCPUs (AMD EPYC).", "PBEsol+U single point with band energies, 3 runs (28 atoms, 150 k-points, spin-polarised): from 16 s (bands at 15 k-points) to 36 s (bands at 97 k-points) on 16 vCPUs (AMD EPYC), summing to 71 s.", "PBEsol+U DFPT permittivity and Born charges with their ground state (28 atoms, 90 k-points, further k-points of its own for the field's response, spin-polarised): 2.7 min on 16 vCPUs (AMD EPYC).", "phono3py and FourPhonon, phonon Boltzmann transport with three-phonon scattering and randomly sampled four-phonon processes, after a fit of force constants to given forces (14 atoms, 630 three-phonon q-points): 3.6 min on 16 vCPUs (Intel Xeon).", "Together these used 241 vCPU-hours."]}}